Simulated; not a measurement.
{"series": "Adatoms on one layer of pseudomorphic Ru on Ir(111)", "what_changes": "the adatom", "about": "These values are gathered from the members' own records, and the series may have further members that aren't given here. A pair of members is compared in the methods that have both. The methods disagree on it if two put it in opposite orders, each by more than any stated margin, and it's otherwise too close to tell if one is within that margin. Signs are counted likewise. A percentage is null where the mean size is within the margin. Agreement between methods doesn't show that they're right.", "quantities": [{"quantity": "barrier for hopping, in the easiest direction, in eV", "methods_and_checks": ["Plane-wave PAW in the DFT code. Sites and paths were searched on a learned potential that was corrected to each member's first method, and were converged in every semilocal one, while any hybrid's values are single points. A barrier for hopping is the highest saddle on the lowest route that was found from the adatom's lowest site to a copy of it, less that site's energy. On flat faces, mostly of metals, r²SCAN+rVV10's barriers have a median error of 26% against 87 measurements, which misses our mark of 20%. No strained, capped, alloyed or partly covered metal was among them."], "members": [{"member": "Co", "note": "Its own record lists a doubt.", "r²SCAN+rVV10": 0.257, "PBEsol": 0.34, "RPBE": 0.265}, {"member": "Cu", "note": "Its own record lists a doubt.", "r²SCAN+rVV10": 0.143, "PBEsol": 0.145, "RPBE": 0.11}, {"member": "Mo", "note": "Its own record lists a doubt.", "r²SCAN+rVV10": 0.588, "PBEsol": 0.586, "RPBE": 0.54}, {"member": "Ru", "r²SCAN+rVV10": 0.485, "PBEsol": 0.576, "RPBE": 0.519}, {"member": "W", "note": "Its own record lists a doubt.", "r²SCAN+rVV10": 0.647, "PBEsol": 0.639, "RPBE": 0.602}, {"member": "Ir", "note": "Its own record lists a doubt.", "r²SCAN+rVV10": 0.555, "PBEsol": 0.582, "RPBE": 0.522}], "agreement": {"margin": 0.02, "all methods": {"on_each_member's_sign": {"agree": 6, "disagree": 0}, "on_each_pair's_order": {"agree": 12, "disagree": 0, "too_close_to_tell": 3}}, "PBEsol against r²SCAN+rVV10": {"on_each_member's_sign": {"agree": 6, "disagree": 0}, "on_each_pair's_order": {"agree": 12, "disagree": 0, "too_close_to_tell": 3}, "mean_difference": 0.0322, "mean_absolute_difference_as_percent_of_the_mean_size": 8.0, "mean_absolute_difference_in_changes_between_members_as_percent_of_their_mean_size": 21.6}, "RPBE against r²SCAN+rVV10": {"on_each_member's_sign": {"agree": 6, "disagree": 0}, "on_each_pair's_order": {"agree": 13, "disagree": 0, "too_close_to_tell": 2}, "mean_difference": -0.0195, "mean_absolute_difference_as_percent_of_the_mean_size": 7.5, "mean_absolute_difference_in_changes_between_members_as_percent_of_their_mean_size": 15.9}}}, {"quantity": "adsorption energy, in eV", "methods_and_checks": ["Plane-wave PAW in the DFT code. Sites and paths were searched on a learned potential that was corrected to each member's first method, and were converged in every semilocal one, while any hybrid's values are single points. An adsorption energy is from the clean slab and the free atom, and is negative where the atom binds. Against 26 measured adsorption energies of metal atoms, nearly all on metals, r²SCAN+rVV10's median error is 26% (0.53 eV; always guessing the measured median gives 15%), and it binds too strongly in 21. That misses our mark of 10%."], "members": [{"member": "Co", "note": "Its own record lists a doubt.", "r²SCAN+rVV10": -4.336, "PBEsol": -5.09, "RPBE": -3.82}, {"member": "Cu", "note": "Its own record lists a doubt.", "r²SCAN+rVV10": -3.769, "PBEsol": -3.729, "RPBE": -2.888}, {"member": "Mo", "note": "Its own record lists a doubt.", "r²SCAN+rVV10": -5.603, "PBEsol": -6.631, "RPBE": -5.283}, {"member": "Ru", "r²SCAN+rVV10": -5.671, "PBEsol": -6.657, "RPBE": -5.158}, {"member": "W", "note": "Its own record lists a doubt.", "r²SCAN+rVV10": -7.406, "PBEsol": -8.2, "RPBE": -6.817}, {"member": "Ir", "note": "Its own record lists a doubt.", "r²SCAN+rVV10": -6.51, "PBEsol": -7.242, "RPBE": -5.754}], "agreement": {"margin": 0.02, "all methods": {"on_each_member's_sign": {"agree": 6, "disagree": 0}, "on_each_pair's_order": {"agree": 14, "disagree": 1}}, "PBEsol against r²SCAN+rVV10": {"on_each_member's_sign": {"agree": 6, "disagree": 0}, "on_each_pair's_order": {"agree": 15, "disagree": 0}, "mean_difference": -0.709, "mean_absolute_difference_as_percent_of_the_mean_size": 13.0, "mean_absolute_difference_in_changes_between_members_as_percent_of_their_mean_size": 24.8}, "RPBE against r²SCAN+rVV10": {"on_each_member's_sign": {"agree": 6, "disagree": 0}, "on_each_pair's_order": {"agree": 14, "disagree": 1}, "mean_difference": 0.596, "mean_absolute_difference_as_percent_of_the_mean_size": 10.7, "mean_absolute_difference_in_changes_between_members_as_percent_of_their_mean_size": 14.6}}}]}